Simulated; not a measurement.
{"formula": "LaMgPdCu", "space_group": "R3m", "property": "optical response and colour of a metal", "method": {"name": "r²SCAN", "program": "dft", "known_error": "In our tests on 21 metals, its reflectance near 633 nm missed the measured one by 4 percentage points in the median, but by 19 to 28 in copper, TiN and AuAl₂, and in an earlier test by 38 in VN."}, "notes": ["The spectrum is that of independent particles, without local fields or spin–orbit coupling. The free electrons' damping isn't calculated, but taken as 0.1 eV. The transitions between bands are smeared by 0.1 eV, and their lifetimes, which would smooth peaks and dips, are left out.", "A reflectance is a flat surface's at normal incidence, and the colour is that of its mirror reflection in daylight. They and ε are means over polarisations. The film is free-standing and has that mean ε, and the sunlight is AM1.5G. The sphere is far smaller than the wavelength, and a value for a range is a mean over photon energy. The dip is the lowest clear local minimum from 390 to 750 nm, and its place is only rough.", "r²SCAN puts the filled d bands of Cu too high, so any transitions from them begin too low, in a true metal by some tenths of an eV. r²SCAN misplaces the f levels of La, so the transitions from or to them are unreliable.", "The lowest plasmon is taken as the first energy at which ε₁ rises through zero with an ε₂ under 2, or under 5 if that zero is sharp. The strongest peak of energy loss can lie far higher. Over 8 eV ε₁ often grazes zero, so the plasmon can be many eV wide, and another zero could have counted. Its energy hasn't been tested against measurement."], "structure": {"cell": {"a": 4.551, "c": 14.389}, "sites": [["La", "3a", 0, 0, 0], ["Mg", "3a", 0, 0, 0.4978], ["Pd", "3a", 0, 0, 0.7933], ["Cu", "3a", 0, 0, 0.2054]], "relaxed_in": "r²SCAN", "starting_structure": "a calculated one from the Alexandria database"}, "values": {"unscreened_plasma_energy_of_free_electrons_eV": 4.64, "least_unscreened_plasma_energy_over_polarisations_eV": 3.15, "polarisation_of_plasmon_and_onset": "across c", "lowest_plasmon_eV": 10.97, "interband_onset_eV": null, "reflectance_percent": {"450 nm": 42, "550 nm": 52, "633 nm": 62, "650 nm": 63}, "permittivity_at_633_nm": {"ε1": -6.1, "ε2": 12}, "dip_in_reflectance": {"wavelength_nm": 460, "reflectance_percent": 42}, "interband_ε2": {"0.5 eV": 43, "0.75 eV": 30, "1 eV": 27, "1.25 eV": 23, "1.5 eV": 17, "2 eV": 11, "3 eV": 10, "5 eV": 6.0}, "plasmonic_quality_−ε1/ε2_at_633_nm": 0.51, "colour_CIELAB": {"L*": 78, "a*": 5, "b*": 11, "C*": 12}, "sunlight_absorbed_by_an_opaque_piece_percent": 39, "daylight_through_a_10_nm_film_percent": 39, "width_of_hyperbolic_range_eV": 0.0, "absorption_of_a_small_sphere_in_water_um2_per_um3": {"400 to 700 nm": 25, "700 to 1350 nm": 5.3}, "mean_interband_ε2_from_800_to_2500_nm": 27}, "ground_state": {"method": "r²SCAN", "program": "dft", "energy_above_hull_meV_per_atom": 51, "magnetic_order": "none"}, "notes_on_the_results": {"notes": ["The free electrons' plasma energy is 4.64 eV (5.2 across c and 3.2 along c). The plasmon is given for light polarised across c, where the crystal conducts best. That polarisation's ε₁ first rises through zero at 4.79 eV, but with an ε₂ of 5.0 that is too damped to count as a plasmon. With such a loss a zero counts only if its width is under a fifth of its energy, and this one's width is 2.37 eV. The lowest zero that is sharp, or has little loss, is the plasmon at 10.97 eV.", "Up to 8 eV, the mean ε₂ of the transitions between bands has a local peak of 6.9 at 5.3 eV. For light polarised across c, the ε₂ of the transitions between bands is already over 1 at 0.3 eV, the lowest energy that is looked at, so no onset is given. A clear window, in which it stays under 1 just above the plasmon, is looked for only where the plasmon lies under 5 eV.", "At 633 nm, by axis, ε is −9.0 + 8.7i across c and −0.31 + 19i along c. Depending on the polarisation, it reflects 67% across c and 53% along c, a contrast of 14 points.", "The absorption of a small sphere of it in water has no strong, clear peak between 0.5 and 5 eV, but rises to 64 μm² per μm³ by 5 eV. The sphere's plasmon needs ε₁ near −3.5 and a small ε₂.", "From 0.70 eV to 1.84 eV, ε₁ is negative for one polarisation and positive for another, and that is the widest of several such stretches. But to count as hyperbolic it has to be larger in size than ε₂ in both, and no such range is 0.05 eV wide. Within that stretch it comes nearest at 1.00 eV, where ε is −23 + 30i across c and 9.5 + 27i along c."]}, "run_times": {"this_property": ["r²SCAN single point with independent-particle optics (4 atoms, 700 k-points, 175-point k-mesh for the optics, 73 bands, k·p interpolation between the k-points): 41 s on 4 vCPUs (AMD EPYC)."]}}